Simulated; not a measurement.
{"molecule": "MnBr", "what": "The cross section and rate for the ionisation of manganese monobromide by electrons, with its polarisability, in the gas", "formula": "BrMn", "about": "Each species is calculated as one molecule in vacuum, in its lowest form found. Molecules are chosen to fill series, and some have never been made.", "series": ["The ions of MBr, in the gas", "The ions of MnX, in the gas", "The ions of MnBrₙ, in the gas", "The ions of MnBr(CO)ₙ, in the gas"], "method": {"structure": "The lowest form found of the neutral, a septet, from starts that the learned potential OrbMol-v2 proposed. It was relaxed in ωB97X-D3(BJ), in PySCF.", "cross_section": "The binary-encounter-Bethe (BEB) model of Kim and Rudd (Phys. Rev. A 50, 3954), a formula with no fitted constant, on the binding and kinetic energies of Hartree–Fock orbitals from PySCF 2.15.1. Those are in def2-TZVP. The level with the largest share (98%) of the orbital that ωB97X-D3(BJ)'s ion lacks is moved to ωB97M-V's vertical ionisation energy, as is any that lies above that, and the others keep Hartree–Fock's energies, which are often too deep. The rates depend strongly on those levels, so they're rougher than the peak. It's the total over all the ions that a collision gives, but leaves out excitation followed by autoionisation. Orbitals of like energies are listed together. Atoms beyond Ne have that basis uncontracted, and SBKJC core potentials, after Huo and Kim (Chem. Phys. Lett. 319, 576). Ionisation from those cores is left out.", "on_G₀W₀'s_levels": "The same sum, on ωB97X-D3(BJ)'s orbitals in that basis, with their binding energies from PySCF's G₀W₀ (density-fitted, by analytic continuation), and with no level moved. Each estimates a band of the photoelectron spectrum, without spin–orbit coupling, though beyond about 20 eV a real band often breaks up into satellites. Levels that DFT puts deeper than 40 eV only keep DFT's energies, and are marked so. A level's make-up is Löwdin's, in the free atoms' orbitals. Each spin has levels of its own, which only roughly stand for the ion's multiplets.", "dipole_and_polarisability": "ωB97M-V without its VV10 term, in PySCF, with all electrons in x2c-TZVPPall and diffuse functions. The polarisability is the electronic part alone, from the dipole in small static fields."}, "checks_against_measurements": ["On 1 measured peak cross section of a transition metal's compound, BEB on Hartree–Fock's levels is off by 0.30 Å² (2.0%), but that is too few to judge. BEB on G₀W₀'s levels is off by 9.7%.", "The rates, and the cross sections away from the peak, aren't checked.", "On 23 measured first photoelectron bands of transition metals' compounds (mostly closed shells), G₀W₀ is off by a mean of 0.25 eV (2.6%) and at most 0.7 eV, which passes the limit of 5% that was set beforehand. Their deeper levels aren't checked.", "On 16 measured polarisabilities (of hydrides, halides, three metallocenes and OsO4), ωB97M-V is off by a mean of 0.31 Å³ (3.6%), which passes the limit of 6% that was set beforehand, as do its trends. It had no case like this one, so this counts as unchecked."], "vertical_ionisation_energy_eV": {"ωB97M-V": 7.8, "PBE0-D3(BJ)": 7.89, "r²SCAN-D4": 7.97, "B2GP-PLYP-D3(BJ)": 7.85, "CCSD(T)": 7.92}, "Hartree–Fock_orbitals_[binding_eV,kinetic_eV,electrons]": [[7.9, 14.3, 1, "moved to the ionisation energy"], [10.5, 17.1, 2], [10.5, 19.9, 2], [11.7, 19.4, 1], [11.9, 23.6, 1], [18.2, 171.0, 5], [26.6, 14.0, 2], [61.4, 92.2, 3], [76.1, 94.7, 3], [100.4, 50.3, 1], [112.7, 51.3, 1]], "BEB_cross_section_Å²": {"8 eV": 0.0362, "10 eV": 0.415, "12 eV": 1.24, "15 eV": 2.84, "20 eV": 4.79, "30 eV": 6.91, "50 eV": 8.13, "70 eV": 8.07, "100 eV": 7.53, "200 eV": 5.78, "500 eV": 3.4, "1000 eV": 2.08}, "its_peak": {"eV": 56, "Å²": 8.17}, "BEB_rate_coefficient_for_Maxwellian_electrons_m³_per_s": {"kT = 2 eV": {"value": 6.5e-16, "with_the_methods'_highest_and_lowest_ionisation_energies": [6e-16, 6.5e-16]}, "kT = 3 eV": {"value": 3.9e-15, "with_the_methods'_highest_and_lowest_ionisation_energies": [3.7e-15, 3.9e-15]}, "kT = 5 eV": {"value": 1.9e-14, "with_the_methods'_highest_and_lowest_ionisation_energies": [1.9e-14, 1.9e-14]}, "kT = 10 eV": {"value": 7.7e-14, "with_the_methods'_highest_and_lowest_ionisation_energies": [7.5e-14, 7.7e-14]}}, "on_G₀W₀'s_levels": {"G₀W₀_levels_[binding_eV,kinetic_eV,electrons,make-up]": [[7.9, 17.3, 1, "66% Mn 4s, 21% Br 4p"], [10.2, 18.6, 2, "96% Br 4p"], [10.2, 25.9, 2, "96% Br 4p"], [11.4, 22.1, 1, "85% Br 4p"], [11.5, 42.0, 1, "61% Br 4p, 24% Mn 4s"], [14.3, 144.6, 1, "84% Mn 3d"], [14.3, 169.8, 4, "98% Mn 3d"], [22.8, 14.1, 2, "94% Br 4s"], [56.5, 92.2, 3, "100% Mn 3p", "DFT's"], [63.3, 94.2, 3, "100% Mn 3p", "DFT's"], [89.5, 50.2, 1, "100% Mn 3s", "DFT's"], [95.7, 51.0, 1, "100% Mn 3s", "DFT's"]], "BEB_cross_section_Å²": {"8 eV": 0.00923, "10 eV": 0.341, "12 eV": 1.25, "15 eV": 2.8, "20 eV": 4.84, "30 eV": 7.12, "50 eV": 8.49, "70 eV": 8.54, "100 eV": 8.07, "200 eV": 6.31, "500 eV": 3.75, "1000 eV": 2.31}, "its_peak": {"eV": 60, "Å²": 8.58}, "BEB_rate_coefficient_for_Maxwellian_electrons_m³_per_s": {"kT = 2 eV": 6.2e-16, "kT = 3 eV": 3.8e-15, "kT = 5 eV": 1.9e-14, "kT = 10 eV": 7.8e-14}, "agreement": "Its first level, at 7.94 eV, is 2% above ωB97M-V's vertical ionisation energy without its spin–orbit shift. Its peak is 5% above that on Hartree–Fock's levels, and its rate at kT = 3 eV is 2% below theirs."}, "in_ωB97M-V": {"dipole_moment_D": 2.95, "mean_polarisability_Å³": 10.3}, "atoms_in_ωB97X-D3(BJ)_Å": "Mn 0.000 0.000 0.000; Br -0.067 0.921 2.199", "run_times": ["ωB97X-D3(BJ) relaxations of a neutral species, with its vibrations, and its single points in four functionals and with spin–orbit coupling, and its ions at that structure, its Hartree–Fock orbitals and its dipole in small fields, in PySCF (2 atoms): 198 s on 4 vCPUs (AMD EPYC).", "ωB97X-D3(BJ) single points of a neutral and its cation, with the neutral's Hartree–Fock orbitals and G0W0 levels, in PySCF (2 atoms): 44 s on 4 vCPUs (Intel Xeon)."]}